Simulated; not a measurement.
{"formula": "SiC", "space_group": "R3m", "property": "point defect", "of": {"defect": "interstitial H"}, "method": {"name": "r²SCAN supercell at one k-point, searched from several starting structures in PBEsol, corrected for its size, and set against HSE06's band edges", "program": "VASP 6.6.1, with our DFT code for the band edges and the permittivity, and pydefect 0.10.1 for the correction", "known_error": "Hydrogen's levels were 0.07 eV from measured ones on average in eight semiconductors; formation energies were 0.5 eV off for Schottky and Frenkel pairs, nearly all in halides, and a like calculation of neutral oxygen vacancies was 0.8 eV off."}, "notes": ["Charges from +1 to −1 were calculated, in a supercell of 120 atoms whose images lie 10.7 Å apart. There, at one mean-value k-point, away from Γ, VASP relaxed twelve defect structures with PBEsol, and then, with r²SCAN, the best at each charge that the defect held. A relaxation stops, often at its first step in the second functional, once it is predicted to gain under 4 meV more in the first or 8 meV in the second, and that gain is counted. One that runs out of steps may have up to 50 meV left. The size correction (after Kumagai and Oba) uses a static permittivity of 9.8 to 10.3 by axis.", "H₂ is taken as no richer than at 1000 K and 1 bar, and all else is at 0 K.", "Only its likeliest places were calculated, so a lower one may have been missed. Only the nearest neighbours are listed, so longer bonds may be left out. HSE06 often makes so wide a gap too narrow, by a few tenths of an eV or, in the widest, by over 2 eV, so levels may lie further from one edge or both than is given, and one just inside the true gap may be missed. The edges' error also passes into the formation energies of charged states, and of those with a shallow or localised carrier.", "The remaining notes are on the crystal's structure and ground state.", "The gap in r²SCAN is typically 20 to 30% too narrow, by our tests."], "caution": "The crystal's structure or ground state is in some doubt; see the notes after the results.", "values": {"host_band_gap_eV": 2.85, "stable_charges": [1, -1], "transition_levels": [{"charges": "+1/-1", "above_valence_band_eV": 1.83, "below_conduction_band_eV": 1.03}], "formation_energy_with_fermi_level_at_valence_band_top_eV": {"+1": 1.32, "0": 3.73, "-1": 4.98}, "formation_energy_with_fermi_level_in_mid_gap_eV": 2.75, "growth_for_these_energies": {"favours_the_defect": "most", "chemical_potentials_from_elements_at_0_K_eV": {"H": -0.71}, "in_equilibrium_with": ["H₂ gas at 1000 K and 1 bar"]}}, "structure": {"cell": {"a": 3.078, "c": 37.775}, "sites": [["Si", "3a", 0, 0, 0], ["Si", "3a", 0, 0, 0.1334], ["Si", "3a", 0, 0, 0.2668], ["Si", "3a", 0, 0, 0.5334], ["Si", "3a", 0, 0, 0.7334], ["C", "3a", 0, 0, 0.05], ["C", "3a", 0, 0, 0.1833], ["C", "3a", 0, 0, 0.3167], ["C", "3a", 0, 0, 0.5835], ["C", "3a", 0, 0, 0.7835]], "relaxed_in": "r²SCAN", "starting_structure": "a calculated one from the Materials Project"}, "ground_state": {"method": "r²SCAN", "program": "our DFT code", "energy_above_hull_meV_per_atom": 0, "magnetic_order": "none"}, "notes_on_the_results": {"notes": ["Aligned by the mean electrostatic potential, HSE06's valence-band top lies 0.49 eV below r²SCAN's, and its conduction-band bottom 0.03 eV above r²SCAN's, whose gap is 2.34 eV with the supercell's settings. Unless it is said below, a deep level stays put while those edges move, so its depth changes by that edge's shift.", "The level (+1/−1) takes more than one electron at once (negative U), and there the charge 0 lies 0.58 eV higher.", "At a charge of +1, it has 1 C at 1.12 Å. At a charge of −1, it has 4 Si at 1.78 to 1.83 Å.", "The remaining notes are on the crystal's structure and ground state.", "Another structure of this formula is level with the crystal within the error of its estimate. The estimate rests on a stored DFT result in VASP's r²SCAN, shifted by a fit to the scale of our DFT code's r²SCAN. Only the shift depends on a structure that a learned potential relaxed."]}, "run_times": {"this_property": ["Our DFT code, r²SCAN single point (10 atoms, 121 k-points): 5 s on 4 vCPUs (AMD EPYC).", "Our DFT code, HSE06 single point with band energies (10 atoms, 121 k-points, bands at 2 k-points): 2.6 min on 16 vCPUs (AMD EPYC).", "Our DFT code, r²SCAN single point with band energies (10 atoms, 200 k-points, bands at 4 k-points): 7 s on 4 vCPUs (AMD EPYC).", "Our DFT code, r²SCAN DFPT Γ-point phonons, permittivity and Born charges with their ground state (10 atoms, 121 k-points, 256-point k-mesh for the density and further k-points of its own for the field's response): 18 s on 16 vCPUs (AMD EPYC).", "pydefect, finite-size charge corrections, 12 runs: 2 to 3 s each on 4 vCPUs (Intel Xeon), summing to 25 s.", "Its runs, timed or not, include those on the perfect crystal, and any on an element, but not those behind its hull of competing phases."]}}